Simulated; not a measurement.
{"formula": "Hf2IrPd", "space_group": "C2/m", "property": "relaxed structure and formation energy", "method": {"name": "r²SCAN", "program": "dft", "known_error": "On alloys and other crystals with few anions or none in our tests, it missed measured formation enthalpies by 0.05 eV per atom and volumes by 1.5% on average. Its competing phases and elements may have used any of our builds. Put on one zero, their energies agreed within 0.13 meV per atom in nine of ten, but about one magnetic run in fifty ended in another state."}, "notes": ["A learned potential took the relaxation's first steps, and DFT finished it. No distortion of lower symmetry was looked for, except any that an order of spins or orbitals brings, so the crystal may be unstable against one.", "The values with spin–orbit coupling rest on a further run, with no atom moved. All the others leave it out.", "The hull is built from a list of measured and predicted phases of these elements, in the same method. Most of those were relaxed by a learned potential and then loosely by DFT, which in a few left the potential's cell as it was.", "In our tests the cohesive energies of 22 transition metals missed by 0.4 eV per atom on average, and a compound carries its elements' errors in proportion.", "The states at the Fermi level are averaged over about 0.1 eV.", "A label such as Hf1 counts that element's sites, in the structure's order.", "The formation energy is relative to hcp Hf, fcc Ir and fcc Pd (ferromagnetic in r²SCAN, unlike the real metal; the moments lower that metal by about 10 meV per Pd atom)."], "caution": "Some of these results are doubtful; see the notes after them.", "values": {"formation_energy_eV_per_atom": -0.888, "energy_above_hull_meV_per_atom": 0, "cohesive_energy_eV_per_atom": 6.88, "band_gap_eV": 0.0, "states_at_fermi_level_per_eV_per_atom": 0.65, "unenhanced_sommerfeld_coefficient_mJ_per_K2_per_mol_of_atoms": 1.52, "density_g_per_cm3": 14.93, "volume_Å3_per_atom": 18.23, "magnetic_order": "none", "formation_energy_with_spin_orbit_eV_per_atom": -0.89, "band_gap_with_spin_orbit_eV": 0.0, "states_at_fermi_level_with_spin_orbit_per_eV_per_atom": 0.64, "dimensions_of_bonding": 3, "is_polar": false, "nearest_neighbours_Å": {"Hf–Ir": 2.68, "Hf–Pd": 2.77}, "neighbours": {"Hf1": "4 Ir (2 at 2.74 and 2 at 2.85 Å), 3 Pd (1 at 2.77 and 2 at 2.84 Å) and 8 Hf at 3.23 to 3.65 Å", "Hf2": "3 Ir (1 at 2.68 and 2 at 2.73 Å), 4 Pd (2 at 2.83 and 2 at 2.92 Å) and 6 Hf (2 at 3.23, 2 at 3.39 and 2 at 3.50 Å)", "Ir": "7 Hf at 2.68 to 2.85 Å, 1 Pd at 2.88 Å and 3 Ir (1 at 2.91 and 2 at 3.23 Å)", "Pd": "7 Hf at 2.77 to 2.92 Å, 3 Pd (1 at 2.87 and 2 at 3.23 Å) and 1 Ir at 2.88 Å"}, "lowest_mixture_of_other_formulas": [{"formula": "Hf3Pd5", "space_group": "P4/mmm", "share_of_atoms": 0.4, "formation_energy_eV_per_atom": -0.797, "structure_is_by_analogy": true}, {"formula": "HfIr", "space_group": "Cmcm", "share_of_atoms": 0.3, "formation_energy_eV_per_atom": -1.053, "structure_is_by_analogy": true}, {"formula": "Hf2Ir", "space_group": "Pnma", "share_of_atoms": 0.3, "formation_energy_eV_per_atom": -0.812, "structure_is_from": "OQMD"}], "energy_above_that_mixture_meV_per_atom": -10}, "structure": {"cell": {"a": 13.49, "b": 3.235, "c": 8.821, "beta": 130.72}, "sites": [["Hf", "4i", 0.1381, 0, 0.2557], ["Hf", "4i", 0.1465, 0, 0.7783], ["Ir", "4i", 0.409, 0, 0.0357], ["Pd", "4i", 0.4088, 0, 0.5327]], "relaxed_in": "r²SCAN", "before_relaxation": {"source": "a guess, made by putting other elements into another crystal's structure, and relaxing or resizing it with learned potentials", "space_group": "C2/m", "cell": {"a": 13.448, "b": 3.244, "c": 8.827, "beta": 130.8}, "sites": [["Hf", "4i", 0.1391, 0, 0.2578], ["Hf", "4i", 0.1453, 0, 0.7764], ["Ir", "4i", 0.4087, 0, 0.0352], ["Pd", "4i", 0.41, 0, 0.5339]]}}, "notes_on_the_results": {"notes": ["Learned potentials relaxed some other structures of this formula and put them higher, and DFT didn't calculate them, so one may still be lower. The nearest are in space groups Cmcm and Fm-3m, and are estimated to lie about 10 and 70 meV per atom higher.", "The relaxed crystal is itself among the listed phases, one built by analogy with a form of Hf₂CoPd.", "No lower state came from starting with parallel or opposed spins."]}, "run_times": {"relaxation_and_ground_state": ["The learned potential PET-MAD, first guess at the structure, which DFT may not use (8 atoms): 18 s on 4 vCPUs (AMD EPYC).", "r²SCAN single point, 10 runs (8 atoms): from 12 s (216 k-points, light settings) to 40 s (216 k-points, spin-polarised, light settings) on 4 vCPUs, summing to 4.1 min.", "r²SCAN single point, 5 runs: from 9 s (8 atoms, 648 k-points) to 35 s (16 atoms, 120 k-points, spin-polarised, light settings) on 16 vCPUs (AMD EPYC), summing to 2.1 min.", "r²SCAN relaxation, 2 runs (8 atoms): 13 s (288 k-points, 8 steps) and 27 s (648 k-points, 6 steps) on 16 vCPUs (AMD EPYC).", "r²SCAN single point with band energies (8 atoms, 288 k-points, bands at 414 k-points): 18 s on 16 vCPUs (AMD EPYC).", "r²SCAN single point with density of states (8 atoms, 135 k-points, 1,080-point k-mesh for the density of states): 12 s on 16 vCPUs (AMD EPYC).", "r²SCAN+SOC single point with density of states (8 atoms, 135 k-points, 1,080-point k-mesh for the density of states): 34 s on 16 vCPUs (AMD EPYC).", "Together these used 80 vCPU-minutes."]}}